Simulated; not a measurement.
{"formula": "TiO2", "space_group": "I4_1/amd", "property": "point defect", "of": {"defect": "Pb on Ti's site"}, "method": {"name": "r²SCAN supercell at one k-point, searched from several starting structures in PBEsol, corrected for its size, and set against HSE06's band edges, with the energies of the states that are stable or nearly so from a larger supercell of 144 atoms", "program": "VASP 6.6.1, with our DFT code for the band edges and the permittivity, and pydefect 0.10.1 for the correction", "known_error": "This sort of defect wasn't checked systematically, but donors' levels deeper than 0.1 eV were 0.4 eV from measured ones on average, and anion vacancies' 0.6 eV; formation energies were 0.5 eV off for Schottky and Frenkel pairs, nearly all in halides, and a like calculation of neutral oxygen vacancies was 0.8 eV off; those tests had no larger supercell."}, "notes": ["Charges from +4 to −2 were calculated, in a supercell of 72 atoms whose images lie 9.6 Å apart. There, at one mean-value k-point, away from Γ, VASP relaxed 31 defect structures with PBEsol, and then, with r²SCAN, the best at each charge that the defect held. A relaxation stops, often at its first step in the second functional, once it is predicted to gain under 4 meV more in the first or 8 meV in the second, and that gain is counted. One that runs out of steps may have up to 50 meV left. The size correction (after Kumagai and Oba) uses a static permittivity of 27 to 57 by axis.", "Spin–orbit coupling is left out, and could move a level in the 6p shell of Pb by half an eV or more, though hardly one in its 6s shell.", "O₂ is taken as no richer than at 1000 K and 1 bar, and all else is at 0 K.", "An electron that might trap itself beside it wasn't sought. This Pb has no valence electron left to give once the defect's charge is 0, so at +4 the further holes are on the host's atoms. Only the nearest neighbours are listed, so longer bonds may be left out. In such a compound of Ti, HSE06's gap may be too wide as well as too narrow, and the levels' depths err with it. The edges' error also passes into the formation energies of charged states, and of those with a shallow or localised carrier.", "The remaining notes are on the crystal's structure and ground state.", "The gap in r²SCAN is typically 20 to 30% too narrow, by our tests."], "caution": "Some of these results are doubtful; see the notes after them.", "structure": {"origin_choice": 2, "cell": {"a": 3.778, "c": 9.583}, "sites": [["Ti", "4a", 0, 0.75, 0.125], ["O", "8e", 0, 0.25, 0.0823]], "relaxed_in": "r²SCAN", "starting_structure": "a measured one from the Crystallography Open Database"}, "values": {"host_band_gap_eV": 3.64, "stable_charges": null, "transition_levels": null, "formation_energy_with_fermi_level_at_valence_band_top_eV": {"0": 2.17}, "formation_energy_with_fermi_level_in_mid_gap_eV": 2.17, "growth_for_these_energies": {"favours_the_defect": "most", "chemical_potentials_from_elements_at_0_K_eV": {"Pb": -1.73, "Ti": -7.78}, "in_equilibrium_with": ["O₂ gas at 1000 K and 1 bar", "solid PbTi₃O₇ from the Materials Project"]}}, "ground_state": {"method": "r²SCAN", "program": "our DFT code", "energy_above_hull_meV_per_atom": 0, "magnetic_order": "none"}, "notes_on_the_results": {"notes": ["Aligned by the mean electrostatic potential, HSE06's valence-band top lies 0.63 eV below r²SCAN's, and its conduction-band bottom 0.49 eV above r²SCAN's, whose gap is 2.51 eV with the supercell's settings. Unless it is said below, a deep level stays put while those edges move, so its depth changes by that edge's shift.", "With r²SCAN, VASP also relaxed the states that are stable or nearly so in a larger supercell, of 144 atoms whose images lie 12.2 Å apart, and corrected them likewise. That changed their energies by +0.20 eV at +4, +0.02 eV at +3, +0.11 eV at +2, −0.03 eV at +1, 0.00 eV at +1 with the hole trapped, −0.03 eV at 0, −0.01 eV at −1 and +0.05 eV at −2. The results include those changes, while the structures, the relaxation that follows a capture and any other state's energy are the first cell's. Counting from the valence-band top, the first cell alone gave (+4/+3) at 0.49 eV; (+3/+1) at 0.72 eV; (+1/0) at 0.73 eV; (0/−2) at 3.27 eV. Not all of that is settled. A still larger cell might move (+4/+3) by up to as much again, either way.", "At a charge of 0, it has 6 O at 2.06 to 2.15 Å, where Ti had 6 O at 1.93 to 1.99 Å. At a charge of +1, with one unpaired electron and 61% of the atoms' spin on one O, it has 6 O at 2.07 to 2.28 Å, where Ti had 6 O at 1.93 to 1.99 Å. At a charge of −2, it has 6 O at 2.20 to 2.40 Å, where Ti had 6 O at 1.93 to 1.99 Å. At a charge of +3, with one unpaired electron and 75% of the atoms' spin on two O, it has 5 O at 2.05 to 2.11 Å, where Ti had 6 O at 1.93 to 1.99 Å (of which 1 O is now 2.73 Å away), and one O atom has moved 1.3 Å off its site, and two O have formed a bond of 1.37 Å. At a charge of +4, it has 5 O at 2.04 to 2.27 Å, where Ti had 6 O at 1.93 to 1.99 Å (of which 1 O is now 2.63 Å away), and one O atom has moved 1.4 Å off its site, and two O have formed a bond of 1.44 Å.", "The following capture's numbers are only for information, and aren't settled, since the energy of one of its two charges isn't. At a charge of +1 the defect can capture an electron from the conduction-band bottom, which frees 2.91 eV. The atoms then move, by 2.2 amu^½ Å in mass-weighted distance, and give 0.94 eV to phonons, so the emission peaks at 1.98 eV. Of that relaxation, 0.26 eV is the correction for the cell's size, mostly for the ions' polarisation beyond it. The motion and its forces are only those within the cell. By the forces that set off that motion, the phonons' mean energy is 57 meV, and so the Huang–Rhys factor is 16. That makes the band 0.55 eV wide at half its height in the cold, and 0.61 eV at 300 K. The two states' parabolas cross 1.0 eV up, which is the classical barrier to capture without light. Any error in HSE06's gap passes into these energies.", "At a charge of +4, but for the move of the valence-band top to HSE06's, holes are bound hardly more deeply than in the perfect crystal, if at all, and may lie on the host. So that charge isn't counted. At a charge of +3, but for the move of the valence-band top to HSE06's, holes are bound hardly more deeply than in the perfect crystal, if at all, and may lie on the host. So that charge isn't counted. At a charge of +1, but for the move of the valence-band top to HSE06's, holes are bound hardly more deeply than in the perfect crystal, if at all, and may lie on the host. So that charge isn't counted. At a charge of −2, but for the move of the conduction-band bottom to HSE06's, electrons are bound hardly more deeply than in the perfect crystal, if at all, and may lie on the host. So that charge isn't counted. The closed shell at a charge of +2 came out unstable beside a stable open one, from whose structure it wasn't started. So a lower form or spin of it may have been missed, and its energy and levels aren't settled. Whether a charge more positive than 0 is stable isn't known, since that turns on an energy that this method can't give. Whether a charge more negative than 0 is stable isn't known, since that turns on an energy that this method can't give.", "These numbers aren't settled, and are only for information. The charges that came out stable are +4, +3, +1, 0 and −2. With the Fermi level at the valence-band top, the formation energy came out at −0.26 eV at a charge of +4, 0.05 eV at +3, 1.70 eV at +2, 1.45 eV at +1, 5.63 eV at −1 and 8.80 eV at −2. Counted from the valence-band top, the runs put the level (+4/+3) at 0.31 eV, the level (+3/+1) at 0.70 eV, the level (+1/0) at 0.72 eV and the level (0/−2) at 3.31 eV.", "No functional gave this defect settled charges or levels, so there are none to compare."]}, "run_times": {"this_property": ["Our DFT code, r²SCAN single point (6 atoms, 147 k-points): 3 s on 4 vCPUs (AMD EPYC).", "Our DFT code, HSE06 single point with band energies (6 atoms, 147 k-points, bands at 5 k-points): 23 s on 16 vCPUs (AMD EPYC).", "Our DFT code, r²SCAN single point with band energies (6 atoms, 243 k-points, bands at 4 k-points): 7 s on 4 vCPUs (AMD EPYC).", "Our DFT code, r²SCAN DFPT Γ-point phonons, permittivity and Born charges with their ground state (6 atoms, 200 k-points, further k-points of its own for the field's response): 23 s on 4 vCPUs (Intel Xeon).", "pydefect, finite-size charge corrections, 46 runs: 2 to 8 s each on 4 vCPUs, summing to 1.9 min.", "Its runs, timed or not, include those on the perfect crystal, and any on an element, but not those behind its hull of competing phases."]}}